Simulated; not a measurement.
{"material": "amorphous SiO₂/largely crystalline HfO₂ with an oxide layer of 75% Ho and 25% Ge", "family": "dipole layers between amorphous silica and largely crystalline hafnia", "design": {"dopant": "Ho", "codopant": "Ge", "share": 25}, "added_cations_1e14_per_cm2": {"Ge": 1.81, "Ho": 5.44}, "method": "Learned potentials made this structure. NEP89 quenched the two films, and PET-MAD relaxed them, and then, with every mass set to 25 u, melted the middle of the stack at 5000 K, held it at 3200 K for 4.5 ps, cooled it to 1400 K in 9 ps and then to 100 K, and relaxed it. r²SCAN in our DFT code at 500 eV (PAW, Γ point, dipole correction) then relaxed it for up to 12 steps, towards 0.12 eV/Å. Atoms tagged 0 stayed where the potentials put them, and those tagged 2 moved as one body. The undoped stacks' and crystalline oxides' values were calculated beforehand in our DFT code, with the same PAW files. A threshold shift is the vacuum step of a blank, which is the same stack with a layer of HfO₂, less this stack's. The learned potential is poor for open 4f shells, so it melted Y in place of Ho, and only the DFT relaxation tells the two apart. There Ho is trivalent, with its 4f electrons held in the core, so their levels are left out of the gap.", "check_against_measurements": "This method missed its check: for six elements, differences between mean shifts were 0.32 V off, where 0.25 was allowed and predicting no change gives 0.44. That supports a large change's direction, and not its size. The other quantities are unchecked. No measured shift was compared for Ge. No measured shift was compared for Ho.", "limits": "There is no silicon channel, gate metal or fixed charge, and the layer was put at the interface by hand. The potentials have no explicit long-range electrostatics. PET-MAD's energies favour large dipoles more than r²SCAN's do, so it probably exaggerates differences between layers. The slab's free faces can set its gap. The melt's height is fixed by an assumed volume for each oxide, which the added thickness mostly repeats.", "note": "This is one small glass. Its step scatters from glass to glass by 0.6 to 1.2 V, depending on the layer, so only the mean of many is a prediction. A state's shares are as our DFT code divides it among the atoms, and another division would give other shares.", "caution": "Some of these results are doubtful; see the notes after them.", "zero_of_the_shifts": "The blank only adds HfO₂ to HfO₂, which should shift nothing, yet its vacuum step lies 0.26 ± 0.05 V from that of the stack with no layer, for an unknown cause. So the zero of these shifts is unsure by about that much, and those from the blank were mostly more negative than the measured ones.", "threshold_shift_of_all_cells_V": {"mean": -0.332, "standard_error": 0.077, "cells": 127, "mean_from_the_stack_with_no_layer": -0.067}, "r2SCAN": {"vacuum_step_hafnia_less_silica_eV": -2.435, "slab_gap_eV": 3.547, "highest_filled_state_shares": {"O": 0.95, "Si": 0.03, "Hf": 0.0, "Ge": 0.0, "Ho": 0.02}, "lowest_empty_state_shares": {"O": 0.39, "Si": 0.0, "Hf": 0.6, "Ge": 0.0, "Ho": 0.0}, "threshold_shift_V": 1.469, "largest_force_left_eV_per_angstrom": 0.071, "dopants": {"Ge": {"effective_coordination_number": 4.04, "oxygen_bond_angstrom": 1.766, "share_of_its_oxygens_on_Si": 0.38, "share_of_its_oxygens_on_Hf": 0.5}, "Ho": {"effective_coordination_number": 5.65, "oxygen_bond_angstrom": 2.255, "share_of_its_oxygens_on_Si": 0.63, "share_of_its_oxygens_on_Hf": 0.43}}, "Si_O_Si_bridges": 39, "oxygens_on_one_Si": 18, "O_O_bonds": 0}, "HSE06_on_that_structure": {"vacuum_step_hafnia_less_silica_eV": -2.588, "slab_gap_eV": 4.618}, "structure_from_the_learned_potentials": {"cell_angstrom": [10.5, 10.5, 29.0], "elements": "O Si Si Si O O O Si O O O O O O O Si O O Si Si O O Si O O Si O O Si O Si O Si O Si O O O Si O O O O O Si Si O O O Si O O O O Si O O Si O O O O O Si O Si O Si Si Si O O O O Hf O O O Hf Hf O Hf O Hf Hf O O Hf O O O O Hf O O O O Hf Hf O O O Hf O O Hf O O O O Hf O Hf Hf O O Hf Hf Hf O O O O O O O O O Hf O O Hf Hf Hf Hf O O O O Hf O O O O O Ge Ho O O Ge O Ho O O O O O O O Ho O O Ho Ho Ho", "tags": "000101011001010100111011011100010111100000010000100101010111101011000101121212111112222212121112122222221121222112121211212212111121221211222111111111111111111111111", "positions_angstrom": [[7.743, 0.365, 5.504], [9.655, 6.299, 8.123], [7.18, 1.645, 6.379], [6.963, 4.078, 12.524], [1.966, 5.513, 5.706], [2.645, 4.322, 9.422], [10.245, 7.582, 7.338], [2.037, 8.904, 10.234], [1.913, 2.386, 10.836], [6.762, 8.245, 5.31], [7.498, 1.3, 7.957], [1.342, 10.328, 10.803], [8.402, 5.485, 7.472], [5.716, 3.256, 11.971], [0.429, 5.288, 8.045], [9.278, 2.499, 12.142], [3.124, 0.401, 6.731], [3.268, 7.054, 7.469], [7.903, 0.427, 13.944], [6.517, 9.709, 11.605], [5.362, 0.261, 11.939], [9.973, 4.476, 5.753], [2.292, 0.594, 14.752], [2.343, 1.906, 13.797], [5.882, 6.712, 7.297], [10.412, 6.553, 10.936], [4.746, 2.612, 15.04], [6.579, 5.65, 12.656], [1.796, 0.036, 7.601], [5.55, 1.588, 6.18], [4.544, 6.226, 8.055], [0.959, 7.68, 10.4], [3.195, 3.532, 8.147], [9.351, 6.47, 9.693], [2.006, 4.063, 10.822], [3.05, 4.273, 12.025], [8.356, 3.774, 11.7], [1.057, 1.199, 8.495], [6.973, 10.341, 8.506], [4.412, 6.795, 5.17], [4.245, 4.676, 7.673], [9.366, 8.758, 5.319], [4.045, 2.17, 8.256], [6.227, 8.135, 11.772], [7.913, 9.271, 5.899], [8.308, 4.665, 6.075], [7.144, 5.593, 5.272], [2.264, 9.379, 8.646], [7.317, 3.544, 14.079], [2.872, 6.86, 5.891], [5.365, 10.351, 8.148], [4.779, 6.324, 9.616], [7.734, 9.245, 7.548], [3.315, 8.422, 11.046], [6.051, 6.814, 5.685], [9.972, 1.809, 10.795], [7.751, 3.126, 6.049], [7.423, 4.587, 15.285], [9.144, 0.365, 15.045], [8.561, 5.666, 14.919], [9.684, 6.845, 12.307], [1.903, 3.441, 7.135], [8.207, 1.457, 12.761], [0.908, 4.65, 6.612], [0.739, 5.038, 11.172], [5.124, 1.08, 15.536], [0.64, 10.018, 6.63], [0.274, 8.526, 6.138], [4.538, 0.976, 7.298], [0.878, 1.249, 10.173], [1.712, 7.989, 5.5], [6.448, 2.699, 18.323], [0.87, 7.69, 20.031], [2.174, 5.844, 22.008], [9.875, 2.242, 19.59], [10.147, 2.349, 21.802], [7.068, 7.801, 15.635], [2.175, 9.345, 22.011], [4.968, 2.508, 19.732], [5.072, 5.831, 19.736], [8.674, 0.511, 19.925], [1.974, 7.813, 18.321], [9.7, 7.913, 14.982], [3.64, 9.343, 23.409], [6.305, 0.6, 22.307], [7.42, 2.352, 22.009], [4.892, 5.85, 21.824], [6.305, 7.598, 22.307], [10.266, 2.86, 13.376], [4.935, 0.597, 23.781], [5.712, 0.57, 20.02], [7.751, 4.1, 23.825], [9.727, 9.327, 19.61], [6.18, 4.134, 20.258], [9.21, 6.326, 17.631], [7.417, 9.35, 22.012], [3.3, 5.048, 14.599], [3.64, 2.343, 23.409], [8.897, 2.349, 23.389], [10.189, 7.599, 23.756], [7.749, 0.602, 23.824], [10.146, 5.848, 21.802], [3.639, 5.844, 23.406], [4.892, 9.349, 21.825], [3.112, 9.626, 18.739], [1.903, 0.715, 18.277], [2.492, 7.593, 23.825], [3.225, 2.032, 18.925], [2.492, 4.094, 23.824], [4.936, 7.595, 23.782], [1.06, 0.594, 22.29], [6.596, 5.738, 18.274], [0.037, 9.402, 15.846], [1.06, 4.094, 22.287], [0.805, 0.689, 20.016], [2.492, 0.593, 23.83], [10.301, 6.224, 16.007], [8.897, 5.848, 23.389], [2.217, 4.034, 18.603], [0.749, 4.087, 20.178], [10.191, 4.095, 23.758], [0.663, 9.52, 18.0], [10.188, 0.598, 23.757], [4.936, 4.097, 23.783], [5.956, 7.565, 20.296], [4.893, 2.35, 21.826], [3.69, 4.244, 17.244], [6.144, 8.997, 18.175], [4.88, 9.16, 19.634], [3.78, 7.178, 18.94], [2.175, 2.342, 22.011], [10.028, 5.941, 19.606], [1.06, 7.595, 22.287], [8.896, 9.348, 23.389], [7.485, 7.662, 17.436], [7.419, 5.849, 22.01], [0.839, 2.594, 18.081], [8.835, 4.146, 19.334], [7.75, 7.598, 23.824], [6.305, 4.099, 22.308], [10.145, 9.348, 21.802], [9.066, 1.73, 17.775], [3.68, 4.311, 19.929], [1.256, 7.665, 16.427], [8.817, 7.57, 19.815], [4.387, 4.27, 15.648], [9.996, 2.465, 15.991], [5.245, 0.839, 17.084], [7.167, 10.043, 10.1], [7.412, 4.154, 18.284], [1.206, 5.809, 18.276], [4.149, 1.976, 12.284], [1.502, 0.973, 16.212], [8.741, 9.278, 17.632], [0.54, 4.402, 15.656], [5.948, 5.085, 15.726], [8.093, 3.848, 16.608], [6.551, 0.705, 14.811], [1.361, 9.832, 14.4], [4.625, 6.738, 11.575], [7.65, 9.633, 12.958], [3.867, 0.193, 14.932], [7.224, 0.518, 18.045], [1.591, 4.036, 13.718], [7.882, 7.344, 13.46]]}, "structure_after_r2SCAN": {"cell_angstrom": [10.5, 10.5, 29.0], "elements": "O Si Si Si O O O Si O O O O O O O Si O O Si Si O O Si O O Si O O Si O Si O Si O Si O O O Si O O O O O Si Si O O O Si O O O O Si O O Si O O O O O Si O Si O Si Si Si O O O O Hf O O O Hf Hf O Hf O Hf Hf O O Hf O O O O Hf O O O O Hf Hf O O O Hf O O Hf O O O O Hf O Hf Hf O O Hf Hf Hf O O O O O O O O O Hf O O Hf Hf Hf Hf O O O O Hf O O O O O Ge Ho O O Ge O Ho O O O O O O O Ho O O Ho Ho Ho", "tags": "000101011001010100111011011100010111100000010000100101010111101011000101121212111112222212121112122222221121222112121211212212111121221211222111111111111111111111111", "positions_angstrom": [[7.743, 0.365, 5.504], [9.655, 6.299, 8.123], [7.18, 1.645, 6.379], [6.993, 4.393, 12.234], [1.966, 5.513, 5.706], [2.576, 4.437, 9.304], [10.245, 7.582, 7.338], [2.003, 8.974, 10.231], [1.94, 2.462, 10.729], [6.762, 8.245, 5.31], [7.498, 1.3, 7.957], [1.262, 10.381, 10.784], [8.402, 5.485, 7.472], [5.73, 3.598, 11.702], [0.429, 5.288, 8.045], [9.228, 2.76, 11.951], [3.124, 0.401, 6.731], [3.268, 7.054, 7.469], [7.73, 0.842, 13.764], [6.351, 9.97, 11.54], [5.262, 0.597, 11.796], [9.973, 4.476, 5.753], [2.131, 1.13, 14.378], [2.212, 2.501, 13.552], [5.882, 6.712, 7.297], [10.41, 6.623, 10.889], [4.667, 3.097, 14.544], [6.637, 5.962, 12.414], [1.796, 0.036, 7.601], [5.55, 1.588, 6.18], [4.544, 6.226, 8.055], [0.945, 7.727, 10.334], [3.195, 3.532, 8.147], [9.322, 6.506, 9.687], [1.996, 4.129, 10.695], [3.067, 4.432, 11.837], [8.381, 4.05, 11.42], [1.057, 1.199, 8.495], [6.973, 10.341, 8.506], [4.412, 6.795, 5.17], [4.245, 4.676, 7.673], [9.366, 8.758, 5.319], [4.045, 2.17, 8.256], [6.058, 8.407, 11.767], [7.913, 9.271, 5.899], [8.308, 4.665, 6.075], [7.144, 5.593, 5.272], [2.264, 9.379, 8.646], [7.342, 3.906, 13.823], [2.872, 6.86, 5.891], [5.365, 10.351, 8.148], [4.738, 6.387, 9.621], [7.734, 9.245, 7.548], [3.247, 8.514, 11.1], [6.051, 6.814, 5.685], [9.989, 1.961, 10.723], [7.751, 3.126, 6.049], [7.327, 5.06, 14.934], [9.007, 0.863, 14.792], [8.471, 6.13, 14.588], [9.774, 6.913, 12.307], [1.903, 3.441, 7.135], [8.052, 1.803, 12.527], [0.908, 4.65, 6.612], [0.727, 5.091, 11.126], [4.914, 1.612, 15.242], [0.64, 10.018, 6.63], [0.274, 8.526, 6.138], [4.538, 0.976, 7.298], [0.876, 1.311, 10.14], [1.712, 7.989, 5.5], [6.267, 3.261, 17.821], [0.682, 8.243, 19.562], [1.95, 6.437, 21.506], [9.646, 2.802, 19.108], [9.923, 2.942, 21.3], [6.92, 8.216, 15.231], [1.951, 9.938, 21.509], [4.751, 3.062, 19.186], [4.878, 6.43, 19.24], [8.418, 1.084, 19.453], [1.809, 8.374, 17.862], [9.546, 8.446, 14.615], [3.416, 9.936, 22.907], [6.081, 1.193, 21.805], [7.196, 2.944, 21.507], [4.668, 6.442, 21.322], [6.081, 8.191, 21.805], [10.15, 3.18, 13.226], [4.711, 1.19, 23.279], [5.528, 1.155, 19.537], [7.527, 4.693, 23.323], [9.505, 9.913, 19.13], [5.987, 4.703, 19.737], [9.058, 6.923, 17.206], [7.193, 9.943, 21.51], [3.245, 5.651, 14.086], [3.416, 2.936, 22.907], [8.673, 2.941, 22.887], [9.965, 8.192, 23.254], [7.525, 1.194, 23.322], [9.922, 6.44, 21.3], [3.415, 6.436, 22.904], [4.668, 9.942, 21.324], [2.893, 10.182, 18.341], [1.71, 1.263, 17.87], [2.268, 8.186, 23.323], [2.915, 2.608, 18.642], [2.268, 4.686, 23.322], [4.712, 8.188, 23.28], [0.836, 1.186, 21.788], [6.421, 6.319, 17.819], [-0.073, 9.936, 15.423], [0.836, 4.686, 21.785], [0.55, 1.232, 19.556], [2.268, 1.186, 23.328], [10.194, 6.762, 15.618], [8.673, 6.44, 22.887], [1.993, 4.583, 18.086], [0.574, 4.68, 19.684], [9.967, 4.688, 23.256], [0.472, 10.059, 17.549], [9.964, 1.191, 23.255], [4.712, 4.69, 23.281], [5.768, 8.17, 19.789], [4.669, 2.943, 21.324], [3.449, 4.604, 16.682], [5.938, 9.614, 17.639], [4.708, 9.763, 19.119], [3.636, 7.757, 18.38], [1.951, 2.935, 21.509], [9.843, 6.525, 19.132], [0.836, 8.187, 21.785], [8.672, 9.941, 22.887], [7.304, 8.216, 17.034], [7.195, 6.442, 21.508], [0.617, 3.13, 17.606], [8.64, 4.72, 18.947], [7.526, 8.191, 23.322], [6.081, 4.692, 21.806], [9.921, 9.941, 21.3], [8.852, 2.276, 17.328], [3.504, 4.927, 19.349], [1.168, 8.225, 15.964], [8.619, 8.145, 19.372], [4.247, 4.768, 15.146], [9.83, 3.021, 15.574], [4.838, 1.498, 16.813], [7.156, 10.139, 10.102], [7.213, 4.725, 17.906], [1.013, 6.382, 17.773], [4.153, 2.382, 12.194], [1.354, 1.455, 15.832], [8.528, 9.849, 17.226], [0.459, 4.934, 15.318], [5.824, 5.519, 15.309], [8.003, 4.432, 16.296], [6.443, 1.162, 14.765], [1.21, 10.391, 13.946], [4.561, 6.864, 11.57], [7.47, 9.995, 12.88], [3.726, 0.718, 14.528], [7.03, 1.096, 17.551], [1.418, 4.575, 13.387], [7.83, 7.732, 13.175]]}, "notes_on_the_results": {"known_limit": "Where our DFT code holds a lanthanide's 4f shell in the core, it uses pslibrary's PAW files with an added f projector. That projector was set by agreement with VASP, so a repeat in VASP isn't wholly independent. "}, "run_times": ["melt and quench of 2 cells with the learned potential PET-MAD, 64 runs (165 atoms): 2,125 to 6,753 s each on 4 vCPUs (AMD EPYC, Intel Xeon).", "r²SCAN relaxation in our DFT code, 128 runs (165 atoms): 125 to 867 s each on 16 vCPUs (AMD EPYC, Intel Xeon).", "HSE06 single point in our DFT code, 4 runs (165 atoms): 452 to 1,089 s each on 16 vCPUs (AMD EPYC, Intel Xeon)."]}